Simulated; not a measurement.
{"formula": "Ni13Pt2", "space_group": "P-1", "property": "electric field gradients and quadrupole couplings", "method": {"name": "r²SCAN", "program": "our DFT code", "known_error": "These runs use our DFT code's usual PAW data, as the ground state did."}, "notes": ["The gradients are for atoms at rest. Vzz is the tensor's principal value of largest size. A coupling is the size of eQVzz/h, for the isotope's tabulated quadrupole moment Q (Stone, IAEA, INDC(NDS)-0833, 2021). A site's number counts its element's sites in the structure's order.", "Spin–orbit coupling is left out, which can move the gradients at and beside Pt. In our tests it moved some heavy elements' by next to nothing, and Bi's in Bi₂Se₃ by over half.", "We haven't compared a gradient at Pt with measurement, so the known error doesn't cover it.", "The gradients are those of the magnetic state, whose order, uneven filling of the orbitals or slight distortion can give a site a gradient or an asymmetry that the structure's symmetry forbids. Where it makes a site's atoms differ, the largest is given. An NQR line leaves out the hyperfine field of that order, which would split it.", "The remaining notes are on the crystal's structure and ground state.", "r²SCAN can give a metal moments that are too large, or that the real one lacks, and can choose the wrong order."], "caution": "Some of these results are doubtful; see the notes after them.", "values": {"sites": {"Ni1": {"Vzz_1e21_V_per_m2": -0.86, "asymmetry": 0.93, "isotope": "61Ni", "quadrupole_coupling_size_MHz": 3.36, "highest_NQR_line_MHz": 1.91}, "Ni2": {"Vzz_1e21_V_per_m2": -0.33, "asymmetry": 0.12, "isotope": "61Ni", "quadrupole_coupling_size_MHz": 1.31, "highest_NQR_line_MHz": 0.654}, "Ni3": {"Vzz_1e21_V_per_m2": -1.2, "asymmetry": 0.1, "isotope": "61Ni", "quadrupole_coupling_size_MHz": 4.69, "highest_NQR_line_MHz": 2.35}, "Ni4": {"Vzz_1e21_V_per_m2": -1.61, "asymmetry": 0.44, "isotope": "61Ni", "quadrupole_coupling_size_MHz": 6.32, "highest_NQR_line_MHz": 3.26}, "Ni5": {"Vzz_1e21_V_per_m2": 1.05, "asymmetry": 0.82, "isotope": "61Ni", "quadrupole_coupling_size_MHz": 4.12, "highest_NQR_line_MHz": 2.28}, "Ni6": {"Vzz_1e21_V_per_m2": 1.15, "asymmetry": 0.83, "isotope": "61Ni", "quadrupole_coupling_size_MHz": 4.52, "highest_NQR_line_MHz": 2.5}, "Ni7": {"Vzz_1e21_V_per_m2": 0.7, "asymmetry": 0.58, "isotope": "61Ni", "quadrupole_coupling_size_MHz": 2.76, "highest_NQR_line_MHz": 1.46}, "Pt": {"Vzz_1e21_V_per_m2": 9.22, "asymmetry": 0.26, "Vzz_axis": "towards a neighbouring Ni"}}}, "structure": {"cell": {"a": 4.33, "b": 6.571, "c": 6.627, "alpha": 73.52, "beta": 76.74, "gamma": 88.96}, "sites": [["Ni", "1a", 0, 0, 0], ["Ni", "2i", 0.0669, 0.1288, 0.305], ["Ni", "2i", 0.1881, 0.3753, 0.9415], ["Ni", "2i", 0.256, 0.5022, 0.2427], ["Ni", "2i", 0.3101, 0.6292, 0.5702], ["Ni", "2i", 0.3763, 0.7498, 0.8726], ["Ni", "2i", 0.4383, 0.8809, 0.1822], ["Pt", "2i", 0.1346, 0.2419, 0.6206]], "relaxed_in": "r²SCAN", "starting_structure": "a calculated one from the Alexandria database"}, "ground_state": {"method": "r²SCAN", "program": "our DFT code", "energy_above_hull_meV_per_atom": 91, "magnetic_order": "ferromagnetic"}, "notes_on_the_results": {"notes": ["By Löwdin's projections in our DFT code, Pt's d orbitals hold 9.05 electrons, and dxy + dx²−y² − (dxz + dyz)/2 − dz² is −0.07, with z along the axis of Vzz. These counts move charge from anions to cations, so they compare only between sites with like neighbours, and to about 0.03 electron. A positive imbalance makes Vzz more positive, but uneven p orbitals, which aren't counted, often outweigh it.", "The gradient at Pt is what is left of large parts that cancel.", "The gradient at Ni1, Ni2, Ni3, Ni4, Ni5, Ni6 and Ni7 is less sure than the known error says. In our repeats of gradients over 0.3 × 10²¹ V/m² that passed our other checks, our DFT code's and VASP's sizes differed by over a quarter at 17 of 48 sites of Ni, against 4% of the sites of most other elements.", "At Ni1, Ni2, Ni3, Ni4, Ni5, Ni6 and Ni7, a coarser mesh of k-points may change the gradient by up to a quarter, or by 0.04 × 10²¹ V/m² where it is small.", "Where the asymmetry is near 1, Vzz's sign and axis say little."]}, "run_times": {"this_property": ["Our DFT code, r²SCAN single point with electric field gradients (15 atoms, 1,152 k-points, spin-polarised): 6.5 min on 16 vCPUs (Intel Xeon).", "Our DFT code, r²SCAN single point with electric field gradients on a coarser k-mesh as a check (15 atoms, 560 k-points, spin-polarised): 4.9 min on 16 vCPUs (Intel Xeon).", "Our DFT code, r²SCAN single point (15 atoms, 560 k-points, spin-polarised): 4.6 min on 16 vCPUs (AMD EPYC).", "Together these used 4.3 vCPU-hours."]}}